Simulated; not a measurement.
{"series": "the reactions of one O vacancy (at O44, a vacancy of O) in a stack of amorphous HfO₂ on amorphous SiO₂, by the reagent", "what_changes": "the reagent", "about": "These values are gathered from the members' own records, and the series may have further members that aren't given here. A pair of members is compared in the methods that have both. The methods disagree on it if two put it in opposite orders, each by more than any stated margin, and it's otherwise too close to tell if one is within that margin. Signs are counted likewise. A percentage is null where the mean size is within the margin. Agreement between methods doesn't show that they're right.", "quantities": [{"quantity": "the barrier from the start, in eV", "methods_and_checks": [{"for": ["H that leaves", "a proton that strips its H"], "about": "Plane-wave PAW DFT, with waves that fade out about a cutoff of 510 eV and end at 561, the one k-point (¼, ¼, ¼) and 0.01 eV of Gaussian smearing. A learned potential proposed each route, and r²SCAN and HSE06 each relaxed its ends and its elastic band, unless a member's note says otherwise. The other hybrids are single points on HSE06's path, and the other functionals on r²SCAN's. Each member has its own lowest route, so the partner atoms can differ, as well as what the series changes. A route has a start and an end. Each is this route's own local minimum, with the reactants or the products side by side, and their lowest form can lie well under it. Against 10 measured activation energies of H₂'s reaction with dangling bonds and of the H's loss, with zero-point terms, HSE06 was 0.35 eV off on average (16% of their size). That missed our marks, but beat predicting no change between like cases. The others' mean misses were: HISS 0.36 eV (17%), r²SCAN 0.39 eV (18%). At the Si and Ge of a channel, its barriers counted from H₂ in the gas were on average 0.33 eV too low (21%), and its energies to free an H atom 0.48 eV too high (18%). Some of the measured barriers count from H₂ dissolved in the oxide, which could move that first error by 0.1 eV (6%) either way. Those are all in Si, SiGe, SiC or SiO₂, and no other material's, passivant's or step's energy was checked."}, {"for": ["H₂"], "about": "Plane-wave PAW DFT, with waves that fade out about a cutoff of 510 eV and end at 561, the one k-point (¼, ¼, ¼) and 0.01 eV of Gaussian smearing. A learned potential proposed each route, and r²SCAN and HSE06 each relaxed its ends and its elastic band, unless a member's note says otherwise. The other hybrids are single points on HSE06's path, and the other functionals on r²SCAN's. Each member has its own lowest route, so the partner atoms can differ, as well as what the series changes. A route has a start and an end. Each is this route's own local minimum, with the reactants or the products side by side, and their lowest form can lie well under it. A site alone was relaxed once from the clean stack's structure, with no search for lower forms. Against 10 measured activation energies of H₂'s reaction with dangling bonds and of the H's loss, with zero-point terms, HSE06 was 0.35 eV off on average (16% of their size). That missed our marks, but beat predicting no change between like cases. The others' mean misses were: HISS 0.36 eV (17%), r²SCAN 0.39 eV (18%). At the Si and Ge of a channel, its barriers counted from H₂ in the gas were on average 0.33 eV too low (21%), and its energies to free an H atom 0.48 eV too high (18%). Some of the measured barriers count from H₂ dissolved in the oxide, which could move that first error by 0.1 eV (6%) either way. Those are all in Si, SiGe, SiC or SiO₂, and no other material's, passivant's or step's energy was checked."}], "members": [{"member": "H that leaves", "note": "The step is H in the O vacancy → the vacancy + H on a nearby anion, in a cell of charge +1. In HSE06 an atom over 5 Å away moves by over 0.4 Å between the ends, so the energies may include a change in the stack itself. In r²SCAN the path passes a well of at least 0.23 eV, so it is more than one step, and only one of its tops was climbed. The two paths differ in whether Hf40–O207 changes, so some of the functionals' spread may come from that.", "HSE06": 2.5, "HISS": 2.74, "r²SCAN": 2.55}, {"member": "H₂", "note": "The step is the O vacancy + H₂ → 2 H on its cations. In HSE06 and r²SCAN the start's H₂ is stretched, so it is bound to the site and not free. The two paths differ in whether Hf40–O207 changes, so some of the functionals' spread may come from that.", "HSE06": 0.15, "HISS": 0.17, "r²SCAN": 0.12, "r²SCAN+rVV10": 0.13, "RPBE": 0.2}, {"member": "a proton that strips its H", "note": "The step is H in the O vacancy + H on a nearby anion → the vacancy + H₂, in a cell of charge +2. In HSE06 the path passes a well of at least 0.84 eV, so it is more than one step, and only one of its tops was climbed. In r²SCAN the path passes a well of at least 0.75 eV, so it is more than one step, and only one of its tops was climbed. In r²SCAN another route's start, with the reactants placed otherwise, lies 0.21 eV under this one's, so the barrier from there is that much higher.", "HSE06": 1.17, "HISS": 1.25, "r²SCAN": 1.12}], "agreement": {"margin": 0.05, "all methods": {"on_each_member's_sign": {"agree": 3, "disagree": 0}, "on_each_pair's_order": {"agree": 3, "disagree": 0}}, "HISS against HSE06": {"on_each_member's_sign": {"agree": 3, "disagree": 0}, "on_each_pair's_order": {"agree": 3, "disagree": 0}, "mean_difference": 0.113, "mean_absolute_difference_as_percent_of_the_mean_size": 8.9, "mean_absolute_difference_in_changes_between_members_as_percent_of_their_mean_size": 9.4}, "r²SCAN against HSE06": {"on_each_member's_sign": {"agree": 3, "disagree": 0}, "on_each_pair's_order": {"agree": 3, "disagree": 0}, "mean_difference": -0.01, "mean_absolute_difference_as_percent_of_the_mean_size": 3.4, "mean_absolute_difference_in_changes_between_members_as_percent_of_their_mean_size": 4.3}}}, {"quantity": "the reverse barrier, in eV", "methods_and_checks": [{"for": ["H that leaves", "a proton that strips its H"], "about": "Plane-wave PAW DFT, with waves that fade out about a cutoff of 510 eV and end at 561, the one k-point (¼, ¼, ¼) and 0.01 eV of Gaussian smearing. A learned potential proposed each route, and r²SCAN and HSE06 each relaxed its ends and its elastic band, unless a member's note says otherwise. The other hybrids are single points on HSE06's path, and the other functionals on r²SCAN's. Each member has its own lowest route, so the partner atoms can differ, as well as what the series changes. A route has a start and an end. Each is this route's own local minimum, with the reactants or the products side by side, and their lowest form can lie well under it. Against 10 measured activation energies of H₂'s reaction with dangling bonds and of the H's loss, with zero-point terms, HSE06 was 0.35 eV off on average (16% of their size). That missed our marks, but beat predicting no change between like cases. The others' mean misses were: HISS 0.36 eV (17%), r²SCAN 0.39 eV (18%). At the Si and Ge of a channel, its barriers counted from H₂ in the gas were on average 0.33 eV too low (21%), and its energies to free an H atom 0.48 eV too high (18%). Some of the measured barriers count from H₂ dissolved in the oxide, which could move that first error by 0.1 eV (6%) either way. Those are all in Si, SiGe, SiC or SiO₂, and no other material's, passivant's or step's energy was checked."}, {"for": ["H₂"], "about": "Plane-wave PAW DFT, with waves that fade out about a cutoff of 510 eV and end at 561, the one k-point (¼, ¼, ¼) and 0.01 eV of Gaussian smearing. A learned potential proposed each route, and r²SCAN and HSE06 each relaxed its ends and its elastic band, unless a member's note says otherwise. The other hybrids are single points on HSE06's path, and the other functionals on r²SCAN's. Each member has its own lowest route, so the partner atoms can differ, as well as what the series changes. A route has a start and an end. Each is this route's own local minimum, with the reactants or the products side by side, and their lowest form can lie well under it. A site alone was relaxed once from the clean stack's structure, with no search for lower forms. Against 10 measured activation energies of H₂'s reaction with dangling bonds and of the H's loss, with zero-point terms, HSE06 was 0.35 eV off on average (16% of their size). That missed our marks, but beat predicting no change between like cases. The others' mean misses were: HISS 0.36 eV (17%), r²SCAN 0.39 eV (18%). At the Si and Ge of a channel, its barriers counted from H₂ in the gas were on average 0.33 eV too low (21%), and its energies to free an H atom 0.48 eV too high (18%). Some of the measured barriers count from H₂ dissolved in the oxide, which could move that first error by 0.1 eV (6%) either way. Those are all in Si, SiGe, SiC or SiO₂, and no other material's, passivant's or step's energy was checked."}], "members": [{"member": "H that leaves", "note": "The step is H in the O vacancy → the vacancy + H on a nearby anion, in a cell of charge +1. In HSE06 an atom over 5 Å away moves by over 0.4 Å between the ends, so the energies may include a change in the stack itself. In r²SCAN the path passes a well of at least 0.23 eV, so it is more than one step, and only one of its tops was climbed. The two paths differ in whether Hf40–O207 changes, so some of the functionals' spread may come from that.", "HSE06": 0.47, "HISS": 0.52, "r²SCAN": 0.45}, {"member": "H₂", "note": "The step is the O vacancy + H₂ → 2 H on its cations. In HSE06 and r²SCAN the start's H₂ is stretched, so it is bound to the site and not free. The two paths differ in whether Hf40–O207 changes, so some of the functionals' spread may come from that.", "HSE06": 0.81, "HISS": 0.93, "r²SCAN": 0.83, "r²SCAN+rVV10": 0.81, "RPBE": 0.77}, {"member": "a proton that strips its H", "note": "The step is H in the O vacancy + H on a nearby anion → the vacancy + H₂, in a cell of charge +2. In HSE06 the path passes a well of at least 0.84 eV, so it is more than one step, and only one of its tops was climbed. In r²SCAN the path passes a well of at least 0.75 eV, so it is more than one step, and only one of its tops was climbed. In r²SCAN another route's start, with the reactants placed otherwise, lies 0.21 eV under this one's, so the barrier from there is that much higher.", "HSE06": 1.32, "HISS": 1.4, "r²SCAN": 1.36}], "agreement": {"margin": 0.05, "all methods": {"on_each_member's_sign": {"agree": 3, "disagree": 0}, "on_each_pair's_order": {"agree": 3, "disagree": 0}}, "HISS against HSE06": {"on_each_member's_sign": {"agree": 3, "disagree": 0}, "on_each_pair's_order": {"agree": 3, "disagree": 0}, "mean_difference": 0.0833, "mean_absolute_difference_as_percent_of_the_mean_size": 9.6, "mean_absolute_difference_in_changes_between_members_as_percent_of_their_mean_size": 8.2}, "r²SCAN against HSE06": {"on_each_member's_sign": {"agree": 3, "disagree": 0}, "on_each_pair's_order": {"agree": 3, "disagree": 0}, "mean_difference": 0.0133, "mean_absolute_difference_as_percent_of_the_mean_size": 3.1, "mean_absolute_difference_in_changes_between_members_as_percent_of_their_mean_size": 7.1}}}, {"quantity": "the reaction energy, in eV", "methods_and_checks": [{"for": ["H that leaves", "a proton that strips its H"], "about": "Plane-wave PAW DFT, with waves that fade out about a cutoff of 510 eV and end at 561, the one k-point (¼, ¼, ¼) and 0.01 eV of Gaussian smearing. A learned potential proposed each route, and r²SCAN and HSE06 each relaxed its ends and its elastic band, unless a member's note says otherwise. The other hybrids are single points on HSE06's path, and the other functionals on r²SCAN's. Each member has its own lowest route, so the partner atoms can differ, as well as what the series changes. A route has a start and an end. Each is this route's own local minimum, with the reactants or the products side by side, and their lowest form can lie well under it. Against 10 measured activation energies of H₂'s reaction with dangling bonds and of the H's loss, with zero-point terms, HSE06 was 0.35 eV off on average (16% of their size). That missed our marks, but beat predicting no change between like cases. The others' mean misses were: HISS 0.36 eV (17%), r²SCAN 0.39 eV (18%). At the Si and Ge of a channel, its barriers counted from H₂ in the gas were on average 0.33 eV too low (21%), and its energies to free an H atom 0.48 eV too high (18%). Some of the measured barriers count from H₂ dissolved in the oxide, which could move that first error by 0.1 eV (6%) either way. Those are all in Si, SiGe, SiC or SiO₂, and no other material's, passivant's or step's energy was checked."}, {"for": ["H₂"], "about": "Plane-wave PAW DFT, with waves that fade out about a cutoff of 510 eV and end at 561, the one k-point (¼, ¼, ¼) and 0.01 eV of Gaussian smearing. A learned potential proposed each route, and r²SCAN and HSE06 each relaxed its ends and its elastic band, unless a member's note says otherwise. The other hybrids are single points on HSE06's path, and the other functionals on r²SCAN's. Each member has its own lowest route, so the partner atoms can differ, as well as what the series changes. A route has a start and an end. Each is this route's own local minimum, with the reactants or the products side by side, and their lowest form can lie well under it. A site alone was relaxed once from the clean stack's structure, with no search for lower forms. Against 10 measured activation energies of H₂'s reaction with dangling bonds and of the H's loss, with zero-point terms, HSE06 was 0.35 eV off on average (16% of their size). That missed our marks, but beat predicting no change between like cases. The others' mean misses were: HISS 0.36 eV (17%), r²SCAN 0.39 eV (18%). At the Si and Ge of a channel, its barriers counted from H₂ in the gas were on average 0.33 eV too low (21%), and its energies to free an H atom 0.48 eV too high (18%). Some of the measured barriers count from H₂ dissolved in the oxide, which could move that first error by 0.1 eV (6%) either way. Those are all in Si, SiGe, SiC or SiO₂, and no other material's, passivant's or step's energy was checked."}], "members": [{"member": "H that leaves", "note": "The step is H in the O vacancy → the vacancy + H on a nearby anion, in a cell of charge +1. In HSE06 an atom over 5 Å away moves by over 0.4 Å between the ends, so the energies may include a change in the stack itself. In r²SCAN the path passes a well of at least 0.23 eV, so it is more than one step, and only one of its tops was climbed. The two paths differ in whether Hf40–O207 changes, so some of the functionals' spread may come from that.", "HSE06": 2.03, "HISS": 2.22, "r²SCAN": 2.1}, {"member": "H₂", "note": "The step is the O vacancy + H₂ → 2 H on its cations. In HSE06 and r²SCAN the start's H₂ is stretched, so it is bound to the site and not free. The two paths differ in whether Hf40–O207 changes, so some of the functionals' spread may come from that.", "HSE06": -0.66, "HISS": -0.76, "r²SCAN": -0.7, "r²SCAN+rVV10": -0.68, "RPBE": -0.58}, {"member": "a proton that strips its H", "note": "The step is H in the O vacancy + H on a nearby anion → the vacancy + H₂, in a cell of charge +2. In HSE06 the path passes a well of at least 0.84 eV, so it is more than one step, and only one of its tops was climbed. In r²SCAN the path passes a well of at least 0.75 eV, so it is more than one step, and only one of its tops was climbed. In r²SCAN another route's start, with the reactants placed otherwise, lies 0.21 eV under this one's, so the barrier from there is that much higher.", "HSE06": -0.15, "HISS": -0.16, "r²SCAN": -0.24}], "agreement": {"margin": 0.05, "all methods": {"on_each_member's_sign": {"agree": 3, "disagree": 0}, "on_each_pair's_order": {"agree": 3, "disagree": 0}}, "HISS against HSE06": {"on_each_member's_sign": {"agree": 3, "disagree": 0}, "on_each_pair's_order": {"agree": 3, "disagree": 0}, "mean_difference": 0.0267, "mean_absolute_difference_as_percent_of_the_mean_size": 10.6, "mean_absolute_difference_in_changes_between_members_as_percent_of_their_mean_size": 10.8}, "r²SCAN against HSE06": {"on_each_member's_sign": {"agree": 3, "disagree": 0}, "on_each_pair's_order": {"agree": 3, "disagree": 0}, "mean_difference": -0.02, "mean_absolute_difference_as_percent_of_the_mean_size": 7.0, "mean_absolute_difference_in_changes_between_members_as_percent_of_their_mean_size": 5.9}}}]}